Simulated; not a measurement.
{"formula": "TlMgTiCl6", "space_group": "Cc", "property": "magnetic ordering temperature, exchange couplings and magnons", "method": {"name": "r²SCAN+U+rVV10 (U = 1.4 eV on Ti) fit to collinear orders' energies, with a classical Monte Carlo", "program": "The DFT code and UppASD 6.0.2", "known_error": "On oxides and fluorides with a U it was mostly too low, and came within a quarter of the measured ordering temperature for 7 of 9 in our first test but only 1 of 11 in a second, where it gave 0.1 to 2 times the measured one, and it was far too high for a ferromagnetic iodide."}, "notes": ["These values belong to the calculated collinear order, which may well not be the real one, and another order would have others.", "The couplings are from the energies of collinear orders, with the relaxed crystal held. 14 runs were made, in cells of up to 36 atoms. The k-meshes have 12 to 24 points.", "The Curie–Weiss temperature is much rougher than an ordering temperature, and can have the wrong sign where couplings compete.", "With the same couplings, quantum spins S would have mean-field and Curie–Weiss temperatures (S + 1)/S times as large as these classical ones.", "With a U the couplings and magnons may still be too strong. Classical spins order too low, which can hide that in the temperature.", "The values leave out spin–orbit coupling.", "The remaining notes are on the crystal's structure and ground state.", "The crystal's structure is within 0.1 Å of space group P-31c.", "In our tests on five chlorides and bromides, the gap in r²SCAN with a U was up to 1.5 eV too narrow.", "r²SCAN+U+rVV10 can choose the wrong magnetic order, or give one to a crystal that really has none.", "A U can give moments to a compound with one d electron that really has none, as it does the metal SrVO₃, and VO₂, whose ions really pair.", "With a U, an order of the d orbitals can distort a crystal far more than it really does."], "caution": "Some of these results are doubtful; see the notes after them.", "structure": {"cell": {"a": 6.427, "b": 11.132, "c": 13.768, "beta": 90.06}, "sites": [["Tl", "4a", 0, 0.0003, 0], ["Mg", "4a", 0.0058, 0.3348, 0.75], ["Ti", "4a", 0.0021, 0.3328, 0.25], ["Cl", "4a", 0.1266, 0.4973, 0.1463], ["Cl", "4a", 0.1844, 0.1873, 0.1491], ["Cl", "4a", 0.1941, 0.1845, 0.6484], ["Cl", "4a", 0.3124, 0.3143, 0.3512], ["Cl", "4a", 0.3183, 0.3115, 0.8538], ["Cl", "4a", 0.3745, 0.0047, 0.8513]], "relaxed_in": "r²SCAN+U+rVV10 (U = 1.4 eV on Ti)", "starting_structure": "a calculated one from the Alexandria database"}, "values": {"curie_temperature_K": null}, "ground_state": {"method": "r²SCAN+U+rVV10", "program": "dft", "energy_above_hull_meV_per_atom": 22, "magnetic_order": "ferromagnetic", "kind_of_order_is_decided_in_this_method": false}, "notes_on_the_results": {"notes": ["The fit is too poor for any of the figures below to be given as a value. Such a misfit comes from couplings of more than two spins, from orbitals that are filled differently in different orders, or from longer couplings than could be fitted.", "They are fitted to E = −Σ J e·e over pairs of unit vectors, so a positive J favours parallel spins. There are 6 couplings, out to 7.8 Å, which take in those of longer bonds. Of the couplings, 2 are too small to tell from none, and taken as none. The fit misses the energies by 0.02 meV per spin, where those energies span 0.16 meV per spin. The spins are Ti 1.0 μB, by the orders' net moments.", "The chief couplings in meV, each with the first atom's number of such neighbours: Ti–Ti +0.06 (2 at 6.43 Å), −0.05 (2 at 6.43 Å), +0.05 (2 at 6.43 Å), +0.03 (2 at 7.83 Å).", "All of one atom's couplings add up to: Ti +0.16 meV.", "Cooled in UppASD, the model ends in a spiral or canted state, 0.01 meV per spin below this order. That gain is 6.2% of the cooled state's energy. In that state the Ti–Ti pairs at 6.43 Å that are parallel in this order have a mean cosine of +0.27, and the Ti–Ti pairs at 7.83 Å that are parallel in this order have a mean cosine of +0.65. The gain is under twice what the fit misses its own energies by, so it doesn't show which state is really lower.", "In a classical Monte Carlo (UppASD) the cooled state orders at 0.26 K, against 0.68 K in mean field. That state isn't the collinear order that was calculated. The Curie–Weiss temperature is +0.64 K for these classical spins.", "The remaining notes are on the crystal's structure and ground state.", "The crystal's relaxation began in space group P-31c with 18 atoms in the primitive cell, and didn't keep that symmetry.", "The magnetic order is undecided, since the lowest states are too close to rank with confidence.", "The gap depends on the order: in r²SCAN+U+rVV10 and on the same k-points, another state, with opposed spins and no net moment, has a gap that is 0.07 eV wider."]}, "run_times": {"this_property": ["r²SCAN+U+rVV10 single point, 14 runs (spin-polarised): from 16 s (18 atoms, 24 k-points) to 77 s (36 atoms, 12 k-points) on 16 vCPUs (Intel Xeon), summing to 9.0 min.", "UppASD, classical Heisenberg Monte Carlo temperature scan with the model's ground state (2 spins and 8 couplings per cell, supercells of some thousands of spins): 16 s on 16 vCPUs (Intel Xeon).", "Together these used 2.5 vCPU-hours."]}}